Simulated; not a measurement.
{"formula": "Ca3MgZn3", "space_group": "P2_1/m", "property": "electric field gradients and quadrupole couplings", "method": {"name": "r²SCAN", "program": "dft", "known_error": "In our tests on 74 crystals, 83 quadrupole couplings of various elements lay typically 10% from the measured ones, and within 25% four times in five, though small ones can be far off."}, "notes": ["The gradients are for atoms at rest. Vzz is the tensor's principal value of largest size. A coupling is the size of eQVzz/h, for the isotope's tabulated quadrupole moment Q (Stone, IAEA, INDC(NDS)-0833, 2021). A site's number counts its element's sites in the structure's order."], "caution": "Some of these results are doubtful; see the notes after them.", "values": {"sites": {"Ca1": {"Vzz_1e21_V_per_m2": 2.96, "asymmetry": 0.52, "isotope": "43Ca", "quadrupole_coupling_size_MHz": 2.92, "highest_NQR_line_MHz": 0.608}, "Ca2": {"Vzz_1e21_V_per_m2": -1.05, "asymmetry": 0.01, "isotope": "43Ca", "quadrupole_coupling_size_MHz": 1.03, "highest_NQR_line_MHz": 0.221}, "Ca3": {"Vzz_1e21_V_per_m2": 2.15, "asymmetry": 0.35, "isotope": "43Ca", "quadrupole_coupling_size_MHz": 2.12, "highest_NQR_line_MHz": 0.448}, "Mg": {"Vzz_1e21_V_per_m2": -1.04, "asymmetry": 0.39, "isotope": "25Mg", "quadrupole_coupling_size_MHz": 4.98, "highest_NQR_line_MHz": 1.45}, "Zn1": {"Vzz_1e21_V_per_m2": 4.79, "asymmetry": 0.08, "Vzz_axis": "at 86° to its shortest bond (to Zn)", "isotope": "67Zn", "quadrupole_coupling_size_MHz": 14.1, "highest_NQR_line_MHz": 4.23}, "Zn2": {"Vzz_1e21_V_per_m2": 3.32, "asymmetry": 0.52, "Vzz_axis": "at 85° to its shortest bond (to Zn)", "isotope": "67Zn", "quadrupole_coupling_size_MHz": 9.79, "highest_NQR_line_MHz": 2.8}, "Zn3": {"Vzz_1e21_V_per_m2": 5.31, "asymmetry": 0.46, "Vzz_axis": "at 81° to its shortest bond (to Zn)", "isotope": "67Zn", "quadrupole_coupling_size_MHz": 15.7, "highest_NQR_line_MHz": 4.53}}}, "structure": {"cell": {"a": 8.942, "b": 4.387, "c": 10.403, "beta": 110.92}, "sites": [["Ca", "2e", 0.0269, 0.25, 0.2614], ["Ca", "2e", 0.6715, 0.25, 0.4174], ["Ca", "2e", 0.6868, 0.25, 0.8636], ["Mg", "2e", 0.2796, 0.25, 0.8317], ["Zn", "2e", 0.0571, 0.25, 0.562], ["Zn", "2e", 0.059, 0.25, 0.9729], ["Zn", "2e", 0.5261, 0.25, 0.0808]], "relaxed_in": "r²SCAN", "starting_structure": "a calculated one from the Alexandria database"}, "ground_state": {"method": "r²SCAN", "program": "dft", "energy_above_hull_meV_per_atom": 41, "magnetic_order": "none"}, "notes_on_the_results": {"notes": ["At Ca1, Ca2, Ca3 and Mg, a coarser mesh of k-points may change the gradient by up to a quarter, or by 0.04 × 10²¹ V/m² where it is small.", "The remaining notes are on the crystal's structure and ground state.", "Another structure of this formula, one from Alexandria in space group C2/m, lies 18 meV per atom below the crystal."]}, "run_times": {"this_property": ["r²SCAN single point with electric field gradients, 2 runs (14 atoms): 10 s (240 k-points) and 40 s (504 k-points) on 16 vCPUs (AMD EPYC)."]}}